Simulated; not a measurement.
{"material": "amorphous Zn₇₆Mg₂₄ oxide", "family": "amorphous oxide semiconductors", "design": {"base": "Zn", "second": "Mg", "second_percent": 24, "third": null, "third_percent": 0, "fourth": null, "fourth_percent": 0}, "nominal_atomic_percent": {"Mg": 12.0, "O": 50.0, "Zn": 38.0}, "method": "One cell of this glass, which learned potentials quenched from the melt and DFT then relaxed. One cell's values scatter about the glass's. Springs kept the hot anions from pairing. So fast a quench leaves more disorder than a real glass has, and the composition may really crystallise or unmix. VASP then calculated the cells in r²SCAN+rVV10 at one k-point, without spin. A learned potential proposes how the ions follow a strain or a field, and directions in which it slides are pinned. That can leave one cell's modulus a fifth too high. The moduli are Voigt's averages, an upper bound. Neighbours are counted within 1.32 times the cation's usual distance to its three nearest anions, and their means are over the cations. The mean bond length averages each kind of bond's median. The formation energy is from the elements' crystals and molecules, with no correction. The electrons' responses are plain r²SCAN's. The spectrum is of independent electrons on a finer mesh, with the empty bands raised by HSE06's shift. Tauc's line is fitted where α is 30,000 to 200,000 per cm, and no gap is given where it ends well below the cells' lowest transitions. The index is at 633 nm, from ε∞ in a finite field, with that spectrum's dispersion.", "check_against_measurements": {"summary": "Against measurements on dense films and bulk glasses of oxides and oxynitrides, this method's mean error, and its root-mean-square error in a change, were: density 1% low and 5% (45 cases); Young's modulus 18% low and 21% (29 cases); index 1% high and 3% (34 cases); dielectric constant κ 3% low and 37% (76 cases); Tauc gap 13% low and 23% (31 cases, and 1 with no value). Over amorphous materials of all sorts, they were 1% high and 2% for 50 bond lengths, and 1% high and 13% for 53 coordination numbers. No formation energy or thermal conductivity was compared.", "properties": {"density": {"bar": "met", "least_change_taken_as_resolved": "12%"}, "Young's modulus": {"bar": "missed, with an error in a change of 21% (23% among films), against a bar of 11% and 64% for predicting no change", "least_change_taken_as_resolved": "26%"}, "refractive index": {"bar": "missed, with an error in a change of 4.1% among films, against a bar of 3.5% and 19% for predicting no change", "least_change_taken_as_resolved": "7%"}, "dielectric constant κ": {"bar": "missed, with an error in a change of 37% (45% among films), against a bar of 15% and 90% for predicting no change", "least_change_taken_as_resolved": "57%"}, "mean bond length": {"bar": "missed, with an error in a change of 2.7% among films, against a bar of 2% and 22% for predicting no change", "least_change_taken_as_resolved": "4%"}, "mean coordination number": {"bar": "missed, with an error in a change of 13% (15% among films), against a bar of 10% and 69% for predicting no change", "least_change_taken_as_resolved": "17%"}}}, "atoms_in_the_cell": {"Mg": 12, "O": 50, "Zn": 38}, "density_g_per_cm3": 4.872, "youngs_modulus_gpa": 90.869, "mean_coordination": 4.06, "mean_bond_length_angstrom": 1.978, "formation_energy_ev_per_atom": -1.82, "bulk_modulus_gpa": 101.412, "shear_modulus_gpa": 33.639, "failures": [], "structure_from_the_learned_potential": {"cubic_cell_side_angstrom": 10.741, "positions_angstrom": {"Mg": [[9.895, 0.882, 3.648], [0.859, 3.318, 9.405], [7.774, 8.726, 4.39], [2.177, 4.473, 3.23], [4.799, 0.028, 10.006], [3.186, 10.078, 6.822], [10.275, 6.7, 3.943], [1.807, 5.705, 0.053], [1.773, 1.166, 0.976], [5.027, 3.494, 4.618], [5.495, 4.423, 7.695], [7.797, 5.188, 5.508]], "O": [[9.706, 5.552, 5.454], [5.219, 6.765, 2.392], [0.516, 2.643, 0.518], [5.856, 1.884, 5.442], [10.679, 0.461, 5.525], [3.637, 3.034, 3.231], [8.509, 7.219, 3.179], [6.953, 6.948, 5.498], [6.351, 1.537, 2.609], [6.744, 0.277, 10.355], [7.012, 8.633, 8.349], [9.132, 8.517, 0.064], [8.576, 3.696, 1.631], [9.147, 8.736, 5.978], [0.288, 5.037, 3.077], [4.584, 8.817, 10.38], [2.773, 5.55, 1.679], [10.252, 3.601, 7.92], [1.335, 0.637, 2.906], [1.349, 10.161, 0.094], [4.203, 3.879, 6.364], [1.121, 1.598, 8.359], [10.68, 5.374, 10.546], [7.37, 6.349, 0.073], [1.688, 5.864, 7.069], [6.731, 9.203, 2.187], [6.085, 9.571, 5.407], [5.416, 3.786, 0.601], [8.264, 10.627, 4.16], [9.688, 0.156, 9.419], [3.725, 8.163, 6.669], [9.058, 6.284, 8.241], [7.879, 0.985, 7.414], [4.596, 10.701, 8.036], [8.176, 3.028, 9.816], [9.285, 0.602, 1.66], [7.288, 4.128, 7.018], [2.92, 5.862, 4.512], [1.365, 3.183, 5.02], [2.574, 4.24, 9.635], [3.079, 8.702, 2.198], [5.243, 2.661, 8.591], [1.495, 9.393, 7.481], [2.402, 7.224, 9.752], [4.946, 6.169, 8.492], [6.635, 4.477, 4.026], [3.0, 0.97, 5.812], [3.706, 1.366, 0.376], [0.981, 8.184, 4.447], [8.928, 2.588, 4.521]], "Zn": [[2.224, 7.253, 5.755], [8.545, 4.383, 8.472], [3.818, 8.062, 8.654], [2.545, 8.665, 0.273], [3.264, 6.968, 3.017], [6.221, 7.233, 9.535], [10.398, 4.368, 1.416], [9.722, 1.716, 8.252], [0.883, 10.466, 8.904], [4.474, 1.844, 6.897], [4.623, 5.255, 1.37], [5.061, 8.591, 1.571], [1.188, 1.648, 6.441], [6.283, 10.191, 7.245], [10.196, 10.078, 0.52], [2.491, 1.685, 4.096], [7.933, 7.832, 1.429], [8.829, 10.705, 6.024], [5.382, 7.792, 5.951], [7.614, 2.439, 6.043], [6.361, 0.424, 4.272], [4.757, 2.233, 1.804], [9.414, 6.715, 10.116], [7.6, 3.004, 3.116], [8.091, 9.779, 9.537], [10.333, 3.897, 4.573], [3.998, 3.018, 10.015], [9.334, 2.149, 0.475], [0.273, 9.275, 6.037], [6.867, 1.792, 9.131], [6.781, 6.275, 3.372], [2.481, 4.461, 5.958], [7.288, 4.382, 0.363], [8.196, 7.592, 7.135], [3.013, 5.701, 8.47], [1.689, 9.558, 3.275], [10.56, 5.471, 7.197], [7.347, 0.195, 1.553]]}}, "structure_relaxed_by_dft": {"cubic_cell_side_angstrom": 10.682, "positions_angstrom": {"Mg": [[9.783, 0.834, 3.712], [0.874, 3.39, 9.358], [7.888, 8.6, 4.277], [2.2, 4.458, 3.074], [4.766, 10.631, 10.04], [3.539, 9.94, 6.335], [10.279, 6.585, 3.897], [1.781, 5.784, 10.619], [1.769, 1.17, 0.994], [4.945, 3.622, 4.557], [5.483, 4.319, 7.729], [7.731, 5.221, 5.509]], "O": [[9.654, 5.494, 5.409], [5.229, 6.684, 2.37], [0.511, 2.632, 0.503], [5.783, 1.98, 5.326], [10.611, 0.406, 5.571], [3.608, 3.043, 3.151], [8.578, 7.106, 3.089], [6.972, 7.047, 5.394], [6.31, 1.478, 2.587], [6.724, 0.233, 10.329], [6.949, 8.602, 8.322], [9.113, 8.497, 0.035], [8.5, 3.705, 1.649], [9.166, 8.643, 5.99], [0.32, 4.941, 3.05], [4.702, 8.723, 10.612], [2.744, 5.639, 1.573], [10.183, 3.563, 7.877], [1.271, 0.643, 2.911], [1.425, 10.087, 0.114], [4.185, 3.936, 6.35], [1.251, 1.675, 8.366], [10.608, 5.347, 10.429], [7.295, 6.366, 0.068], [1.682, 5.832, 7.059], [6.837, 9.116, 2.389], [5.464, 9.704, 5.511], [5.367, 3.769, 0.522], [8.126, 10.535, 4.308], [9.722, 0.101, 9.243], [3.628, 7.924, 6.485], [8.994, 6.229, 8.165], [7.659, 0.892, 7.391], [4.333, 10.201, 8.168], [8.127, 2.989, 9.784], [9.257, 0.555, 1.685], [7.245, 4.081, 6.976], [2.95, 5.692, 4.427], [1.328, 3.096, 5.048], [2.588, 4.324, 9.525], [3.132, 8.708, 2.357], [5.146, 2.471, 8.5], [1.696, 9.464, 7.364], [2.389, 7.339, 9.648], [5.054, 6.013, 8.54], [6.628, 4.476, 4.022], [3.028, 0.991, 5.733], [3.679, 1.343, 0.375], [0.939, 8.089, 4.388], [8.877, 2.513, 4.506]], "Zn": [[2.164, 7.076, 5.593], [8.478, 4.349, 8.441], [3.172, 8.525, 8.376], [2.714, 8.623, 0.395], [3.315, 6.908, 3.026], [5.904, 7.377, 9.594], [10.325, 4.377, 1.381], [9.752, 1.727, 8.261], [1.076, 10.498, 8.865], [4.397, 1.947, 6.753], [4.581, 5.319, 1.163], [5.12, 8.609, 1.824], [1.234, 1.571, 6.446], [6.135, 10.128, 7.327], [10.201, 10.033, 0.476], [2.465, 1.715, 4.035], [7.91, 7.79, 1.379], [8.785, 10.586, 6.145], [5.334, 7.697, 5.873], [7.544, 2.391, 6.009], [6.227, 0.388, 4.298], [4.766, 2.245, 1.756], [9.286, 6.674, 10.029], [7.53, 2.949, 3.132], [8.084, 9.725, 9.446], [10.271, 3.823, 4.559], [3.891, 2.976, 9.91], [9.263, 2.152, 0.549], [0.339, 9.174, 6.059], [6.827, 1.753, 9.109], [6.855, 6.171, 3.201], [2.412, 4.387, 5.959], [7.229, 4.405, 0.357], [8.108, 7.57, 7.139], [3.166, 5.846, 8.364], [1.647, 9.521, 3.295], [10.503, 5.451, 7.155], [7.322, 0.152, 1.566]]}}, "run_times": ["melt and quench on the learned potential PET-MAD-S 1.6, 3 runs (100 atoms): 2,295 to 3,267 s each on 16 vCPUs (AMD EPYC, Intel Xeon).", "r²SCAN+rVV10 relaxation in VASP, 6 runs (100 atoms): 528 to 2,744 s each on 16 vCPUs (AMD EPYC).", "r²SCAN response to a field in VASP, 4 runs (100 atoms): 1,009 to 2,967 s each on 16 vCPUs (AMD EPYC, Intel Xeon).", "r²SCAN response to a field in VASP (again, by damped steps, as the Born charges had missed their sum rule) (100 atoms): 2,589 s on 16 vCPUs (AMD EPYC).", "r²SCAN+rVV10 force constants in VASP, 4 runs (100 atoms): 1,101 to 1,962 s each on 16 vCPUs (AMD EPYC, Intel Xeon).", "r²SCAN+rVV10 elastic constants in VASP, 6 runs (100 atoms): 1,686 to 2,115 s each on 16 vCPUs (AMD EPYC, Intel Xeon).", "HSE06 levels in VASP, 4 runs (100 atoms): 208 to 297 s each on 16 vCPUs (AMD EPYC, Intel Xeon).", "r²SCAN optical spectrum in VASP, 4 runs (100 atoms): 1,025 to 1,830 s each on 16 vCPUs (AMD EPYC).", "melt and quench on the learned potential PET-MAD-S 1.6 (with VASP's single points, to correct its pressure), 3 runs (100 atoms): 1,778 to 3,107 s each on 16 vCPUs (AMD EPYC, Intel Xeon)."]}